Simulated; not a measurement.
{"series": "Cl atoms in place of O in amorphous InGaZnO₄ (cooled at 270 K/ps)", "what_changes": "the site, named by the metals about the O that was taken out", "about": "These values are gathered from the members' own records, and the series may have further members that aren't given here. A pair of members is compared in the methods that have both. The methods disagree on it if two put it in opposite orders, each by more than any stated margin, and it's otherwise too close to tell if one is within that margin. Signs are counted likewise. A percentage is null where the mean size is within the margin. Agreement between methods doesn't show that they're right.", "quantities": [{"quantity": "the level (+1/−1) from the conduction edge, in eV"}, {"quantity": "the formation energy at charge +1, in eV", "methods_and_checks": ["Plane-wave PAW DFT in our DFT code, in periodic amorphous cells of about 72 metal atoms that a learned potential quenched and r²SCAN relaxed. r²SCAN found the structures, and the hybrids are single points there. DD-PBE0 has 1/ε∞ of exact exchange, and HISS is a double range-separated hybrid. Each site is an O that was chosen at random, apart from its cell's others. \"HSE06, relaxed\" is no single point, but has each structure converged again in HSE06. At each charge DFT relaxed starting structures about the site. Where a first round of those gave a form of the wanted sort, with an even number of electrons, a learned potential proposed more. The lowest form of that sort was taken, which needn't be the lowest in the cell. Where hops were searched, it then settled, step by step, into any lower minimum that it reaches with its charge kept, either over less than 0.2 eV or, if that minimum is no hop away, by a way no higher than its lowest hop. The film wasn't annealed about it. At +1 it's the ion Cl⁻ at the chosen O's site, or within 2.5 Å of it. At −1, r²SCAN searched for a form that traps two further electrons on metals, of which one lies within 4.2 Å of that site or of the ion. Where there is none, or the level (+1/−1) lies over the conduction edge, it's a shallow donor as far as this search shows, and any such trap is at most metastable. Its starts had the ion at or beside its site, so that form and level are for an ion that has had no time to diffuse away. Parting into a neutral vacancy and a distant ion is often lower, and is estimated apart, where both were calculated. That adds the vacancy's formation energy to that of the added ion that is its cell's lowest in r²SCAN, with no interaction or barrier. Charge 0 wasn't searched, since all three traps of one electron that we tested gave it to the band in a larger cell. A formation energy has the Fermi level at the same method's conduction edge, counts Cl from ½Cl₂ and O from ½O₂ at rest, and has Kumagai and Oba's correction for a charge's images. A level (q/q′) is the Fermi level at which those charges' lowest forms tie. Unless they say otherwise, levels are counted from the same method's conduction edge in the perfect cell, with its atoms at rest, so a positive one is in the band. The valence edge is that cell's highest filled level, and a level under it means that the holes would rather be in the band. Two charges' forms may lie at different places, and what is calculated from both then includes the energy of that move. A site that has no such form, as one that traps nothing, has no value. At 30 sites of ten such defects in three compositions, r²SCAN's search was repeated with up to twice the starts and other random shakes. Of their 55 forms, 51 kept their energy within 0.05 eV. The other four differed by 0.3 to 0.5 eV (20 to 35% of r²SCAN's mean gap), two each way, so a search can miss a lower form. The two that fell were among the five traps beside F or Cl, so the level (+1/−1) may well be too high, there by 0.15 eV. In cells four times as large, relaxed again in r²SCAN at the lower cutoff and with no new search, 55 formation energies moved by 0.13 eV, and 39 levels by 0.12 (root mean squares; both about 9% of that gap). Those of charged added O, of two holes and of two trapped electrons moved by up to 0.5. At the same structures, 16 r²SCAN levels differed in VASP by 0.04 eV, and 47 formation energies by 0.08 (root mean squares; 3 and 6% of that gap). At 15 sites this defect's formation energy at +1 was higher there, by 0.13 eV (9%) on average, for a reason that we haven't traced. From each method's conduction edge, 27 two-electron levels of added O, and of N, F or Cl in an O's place, lay on average 0.60 eV higher in r²SCAN than in the RPA with G₀W₀'s edge, and 0.42 higher in HSE06 (20 and 14% of G₀W₀'s gap). DD-PBE0's and HISS's differed from the RPA's by 2 and 4% of it (root mean squares). No energy or level of this defect in an amorphous film was compared with a measurement, so those and their trends with composition are unchecked. In crystals, the enthalpies of making ZnCl₂, GaCl₃ and InCl₃ from their metals' oxides and Cl₂, with O₂ given off, were compared with measured ones, at 298 K and with r²SCAN's harmonic modes. HSE06's were 0.06 eV off for each Cl (a root mean square; 25% of these small enthalpies), within our bar of 0.2 eV, r²SCAN's 28%, DD-PBE0's 24% and HISS's 9%. HSE06's changes between metals were off by 12% of the measured changes, within our bar of 50%. None has dispersion, which would lower these open crystals, so errors may cancel there. HSE06's gap of amorphous InGaZnO₄ is 21% under measured ones, and DD-PBE0's and HISS's are 8 to 9% over."], "members": [{"member": "cell 1, site 118 (In2GaZn)", "note": "Its own metals are In2Ga.", "r²SCAN": 2.58, "HSE06": 2.99, "DD-PBE0": 3.42, "HISS": 3.63, "HSE06, relaxed": 2.99}, {"member": "cell 2, site 133 (InGaZn2)", "note": "Its own metals are GaZn2. A form of it settled lower while its hops were searched.", "r²SCAN": 1.08, "HSE06": 1.65, "DD-PBE0": 2.12, "HISS": 2.52, "HSE06, relaxed": 1.68}, {"member": "cell 3, site 167 (In2Zn2)", "note": "Its own metals are Zn2. A form of it settled lower while its hops were searched.", "r²SCAN": 0.43, "HSE06": 0.89, "DD-PBE0": 1.34, "HISS": 1.58, "HSE06, relaxed": 0.9}, {"member": "cell 4, site 79 (InGaZn2)", "note": "Its own metals are InZn2. A form of it settled lower while its hops were searched.", "r²SCAN": 1.81, "HSE06": 2.17, "DD-PBE0": 2.58, "HISS": 2.72, "HSE06, relaxed": 2.19}, {"member": "cell 5, site 122 (InGa2)", "note": "A form of it settled lower while its hops were searched.", "r²SCAN": 2.04, "HSE06": 2.42, "DD-PBE0": 2.84, "HISS": 2.98, "HSE06, relaxed": 2.46}, {"member": "cell 6, site 118 (In2Ga)", "note": "Its own metals are In2. A form of it settled lower while its hops were searched.", "r²SCAN": 1.26, "HSE06": 1.39, "DD-PBE0": 1.75, "HISS": 1.64, "HSE06, relaxed": 1.43}, {"member": "cell 7, site 73 (In2Ga2)", "note": "Its own metals are In2Ga.", "r²SCAN": 2.06, "HSE06": 2.28, "DD-PBE0": 2.66, "HISS": 2.66, "HSE06, relaxed": 2.29}, {"member": "cell 8, site 125 (InZn3)", "note": "Its own metals are InZn2.", "r²SCAN": 0.66, "HSE06": 0.81, "DD-PBE0": 1.14, "HISS": 0.97, "HSE06, relaxed": 0.85}], "agreement": {"margin": 0.05, "all methods": {"on_each_member's_sign": {"agree": 8, "disagree": 0}, "on_each_pair's_order": {"agree": 24, "disagree": 3, "too_close_to_tell": 1}}, "HSE06 against r²SCAN": {"on_each_member's_sign": {"agree": 8, "disagree": 0}, "on_each_pair's_order": {"agree": 25, "disagree": 2, "too_close_to_tell": 1}, "mean_difference": 0.335, "mean_absolute_difference_as_percent_of_the_mean_size": 22.5, "mean_absolute_difference_in_changes_between_members_as_percent_of_their_mean_size": 20.5}, "DD-PBE0 against r²SCAN": {"on_each_member's_sign": {"agree": 8, "disagree": 0}, "on_each_pair's_order": {"agree": 25, "disagree": 2, "too_close_to_tell": 1}, "mean_difference": 0.741, "mean_absolute_difference_as_percent_of_the_mean_size": 49.7, "mean_absolute_difference_in_changes_between_members_as_percent_of_their_mean_size": 26.6}, "HISS against r²SCAN": {"on_each_member's_sign": {"agree": 8, "disagree": 0}, "on_each_pair's_order": {"agree": 24, "disagree": 3, "too_close_to_tell": 1}, "mean_difference": 0.848, "mean_absolute_difference_as_percent_of_the_mean_size": 56.9, "mean_absolute_difference_in_changes_between_members_as_percent_of_their_mean_size": 51.6}, "HSE06, relaxed against r²SCAN": {"on_each_member's_sign": {"agree": 8, "disagree": 0}, "on_each_pair's_order": {"agree": 25, "disagree": 1, "too_close_to_tell": 2}, "mean_difference": 0.359, "mean_absolute_difference_as_percent_of_the_mean_size": 24.1, "mean_absolute_difference_in_changes_between_members_as_percent_of_their_mean_size": 19.7}}}, {"quantity": "the formation energy at charge −1, in eV", "methods_and_checks": ["Plane-wave PAW DFT in our DFT code, in periodic amorphous cells of about 72 metal atoms that a learned potential quenched and r²SCAN relaxed. r²SCAN found the structures, and the hybrids are single points there. DD-PBE0 has 1/ε∞ of exact exchange, and HISS is a double range-separated hybrid. Each site is an O that was chosen at random, apart from its cell's others. \"HSE06, relaxed\" is no single point, but has each structure converged again in HSE06. At each charge DFT relaxed starting structures about the site. Where a first round of those gave a form of the wanted sort, with an even number of electrons, a learned potential proposed more. The lowest form of that sort was taken, which needn't be the lowest in the cell. Where hops were searched, it then settled, step by step, into any lower minimum that it reaches with its charge kept, either over less than 0.2 eV or, if that minimum is no hop away, by a way no higher than its lowest hop. The film wasn't annealed about it. At +1 it's the ion Cl⁻ at the chosen O's site, or within 2.5 Å of it. At −1, r²SCAN searched for a form that traps two further electrons on metals, of which one lies within 4.2 Å of that site or of the ion. Where there is none, or the level (+1/−1) lies over the conduction edge, it's a shallow donor as far as this search shows, and any such trap is at most metastable. Its starts had the ion at or beside its site, so that form and level are for an ion that has had no time to diffuse away. Parting into a neutral vacancy and a distant ion is often lower, and is estimated apart, where both were calculated. That adds the vacancy's formation energy to that of the added ion that is its cell's lowest in r²SCAN, with no interaction or barrier. Charge 0 wasn't searched, since all three traps of one electron that we tested gave it to the band in a larger cell. A formation energy has the Fermi level at the same method's conduction edge, counts Cl from ½Cl₂ and O from ½O₂ at rest, and has Kumagai and Oba's correction for a charge's images. A level (q/q′) is the Fermi level at which those charges' lowest forms tie. Unless they say otherwise, levels are counted from the same method's conduction edge in the perfect cell, with its atoms at rest, so a positive one is in the band. The valence edge is that cell's highest filled level, and a level under it means that the holes would rather be in the band. Two charges' forms may lie at different places, and what is calculated from both then includes the energy of that move. A site that has no such form, as one that traps nothing, has no value. At 30 sites of ten such defects in three compositions, r²SCAN's search was repeated with up to twice the starts and other random shakes. Of their 55 forms, 51 kept their energy within 0.05 eV. The other four differed by 0.3 to 0.5 eV (20 to 35% of r²SCAN's mean gap), two each way, so a search can miss a lower form. The two that fell were among the five traps beside F or Cl, so the level (+1/−1) may well be too high, there by 0.15 eV. In cells four times as large, relaxed again in r²SCAN at the lower cutoff and with no new search, 55 formation energies moved by 0.13 eV, and 39 levels by 0.12 (root mean squares; both about 9% of that gap). Those of charged added O, of two holes and of two trapped electrons moved by up to 0.5. At the same structures, 16 r²SCAN levels differed in VASP by 0.04 eV, and 47 formation energies by 0.08 (root mean squares; 3 and 6% of that gap). At 15 sites this defect's formation energy at +1 was higher there, by 0.13 eV (9%) on average, for a reason that we haven't traced. From each method's conduction edge, 27 two-electron levels of added O, and of N, F or Cl in an O's place, lay on average 0.60 eV higher in r²SCAN than in the RPA with G₀W₀'s edge, and 0.42 higher in HSE06 (20 and 14% of G₀W₀'s gap). DD-PBE0's and HISS's differed from the RPA's by 2 and 4% of it (root mean squares). No energy or level of this defect in an amorphous film was compared with a measurement, so those and their trends with composition are unchecked. In crystals, the enthalpies of making ZnCl₂, GaCl₃ and InCl₃ from their metals' oxides and Cl₂, with O₂ given off, were compared with measured ones, at 298 K and with r²SCAN's harmonic modes. HSE06's were 0.06 eV off for each Cl (a root mean square; 25% of these small enthalpies), within our bar of 0.2 eV, r²SCAN's 28%, DD-PBE0's 24% and HISS's 9%. HSE06's changes between metals were off by 12% of the measured changes, within our bar of 50%. None has dispersion, which would lower these open crystals, so errors may cancel there. HSE06's gap of amorphous InGaZnO₄ is 21% under measured ones, and DD-PBE0's and HISS's are 8 to 9% over."], "members": [{"member": "cell 1, site 118 (In2GaZn)", "note": "Its own metals are InGaZn. One of its forms is shallow in r²SCAN.", "HSE06": 3.72, "DD-PBE0": 3.37, "HISS": 3.82, "HSE06, relaxed": 3.69}, {"member": "cell 2, site 133 (InGaZn2)", "note": "Its own metals are GaZn2. One of its forms is shallow in r²SCAN.", "DD-PBE0": 2.02, "HISS": 2.66}, {"member": "cell 3, site 167 (In2Zn2)", "note": "Its own metals are Zn.", "r²SCAN": 2.25, "HSE06": 2.24, "DD-PBE0": 1.89, "HISS": 2.37, "HSE06, relaxed": 2.18}, {"member": "cell 4, site 79 (InGaZn2)", "note": "Its own metals are InZn2. One of its forms is shallow in r²SCAN.", "HSE06": 3.53, "DD-PBE0": 3.11, "HISS": 3.33, "HSE06, relaxed": 3.49}, {"member": "cell 5, site 122 (InGa2)", "r²SCAN": 3.17, "HSE06": 3.03, "DD-PBE0": 2.59, "HISS": 2.74, "HSE06, relaxed": 2.99}, {"member": "cell 6, site 118 (In2Ga)", "note": "Its own metals are InGa. One of its forms is shallow in r²SCAN.", "HSE06": 2.42, "DD-PBE0": 2.01, "HISS": 2.2, "HSE06, relaxed": 2.36}, {"member": "cell 7, site 73 (In2Ga2)", "r²SCAN": 3.96, "HSE06": 3.8, "DD-PBE0": 3.4, "HISS": 3.69, "HSE06, relaxed": 3.77}, {"member": "cell 8, site 125 (InZn3)", "note": "Its own metals are InZn2.", "r²SCAN": 1.84, "HSE06": 1.51, "DD-PBE0": 1.03, "HISS": 0.99, "HSE06, relaxed": 1.47}]}, {"quantity": "the Fermi level at which the ion at charge +1 would take two electrons and part into a neutral vacancy and a distant ion, from the conduction edge, in eV"}, {"quantity": "the energy of filling the same site's vacancy from ½Cl₂, from charge 0 to +1, with electrons at the conduction edge, in eV"}, {"quantity": "the energy of filling the same site's vacancy from ½Cl₂, from charge +2 to +1, with electrons at the conduction edge, in eV"}, {"quantity": "the barrier of the lowest hop found at charge +1 (Cl moves to another place), in eV", "methods_and_checks": ["Plane-wave PAW DFT in our DFT code, in periodic amorphous cells of about 72 metal atoms that a learned potential quenched and r²SCAN relaxed. r²SCAN found the structures, and the hybrids are single points there. DD-PBE0 has 1/ε∞ of exact exchange, and HISS is a double range-separated hybrid. Each site is an O that was chosen at random, apart from its cell's others. \"HSE06, relaxed\" is no single point, but has each structure converged again in HSE06. At each charge DFT relaxed starting structures about the site. Where a first round of those gave a form of the wanted sort, with an even number of electrons, a learned potential proposed more. The lowest form of that sort was taken, which needn't be the lowest in the cell. Where hops were searched, it then settled, step by step, into any lower minimum that it reaches with its charge kept, either over less than 0.2 eV or, if that minimum is no hop away, by a way no higher than its lowest hop. The film wasn't annealed about it. At +1 it's the ion Cl⁻ at the chosen O's site, or within 2.5 Å of it. At −1, r²SCAN searched for a form that traps two further electrons on metals, of which one lies within 4.2 Å of that site or of the ion. Where there is none, or the level (+1/−1) lies over the conduction edge, it's a shallow donor as far as this search shows, and any such trap is at most metastable. Its starts had the ion at or beside its site, so that form and level are for an ion that has had no time to diffuse away. Parting into a neutral vacancy and a distant ion is often lower, and is estimated apart, where both were calculated. That adds the vacancy's formation energy to that of the added ion that is its cell's lowest in r²SCAN, with no interaction or barrier. Charge 0 wasn't searched, since all three traps of one electron that we tested gave it to the band in a larger cell. A hop moves the defect by over 1.5 Å, or changes which anions are bonded to each other. It keeps its charge all the way, and in r²SCAN has a barrier back of at least 0.15 eV. Ways on which the charge leaves for a band weren't aimed at, and don't count. A move of under 2.5 Å counts only if the ion both loses a metal and gains one. Changing places with an O was hardly searched. A hop may only cross the void that it's in, and leaving that can take several times as much, so the lowest doesn't show how mobile it is. Its hops were aimed at places between the film's atoms. Most leave its own site vacant, though an O may move in. Those by way of a second vacancy, which may be far lower, weren't searched. A hop's barrier is r²SCAN's highest saddle over the start, with no zero-point energy or correction for images. Where it has several, those within 0.1 eV of that one were tested too, and some lower ones, as where its prefactor is large. Its rate adds the waiting time over any of them that lengthens the wait by a quarter or more in some method. An untested one may still be the slowest. A rate is along that one way, and counts no time in any minimum but the start. A hop's end may fall further. A single hop may be undone, so these aren't the activation energies of diffusion. A hop is a site's lowest of its sort in r²SCAN, even where the defect would sooner ionise. A site has no value where none of that sort was converged, and may have none where its search suggests a lower one, so those that have one needn't be typical. Nor has it one in a method in which the hop is shallow, with a filled level at its start or a counted saddle over the conduction edge or within 0.3 eV of it. Of a site's hops that end with the same sort of bonds among anions, only the lowest counts, and none does where a lower way was left unjoined. At 14 sites of seven such defects in two compositions, r²SCAN's search was repeated with about twice the starts and paths. Two, of F and Cl in an O's place, found lower starts and hadn't ended. Of the others' 14 lowest barriers, eight stayed within 0.05 eV, and six fell, by 3 to 23%, so a lower hop is often missed. Converged again in cells four times as large, in r²SCAN at the lower cutoff, 13 barriers moved by 0.06 eV (root mean square; 4% of their mean), and one of them by about 20%. Another, which moves 26 atoms, didn't converge there. At the same structures, 94 r²SCAN barriers, none of them O₂'s, differed in VASP by 0.05 eV (root mean square; 4% of their mean), and the oxide ion's by 9%. Against the RPA at the same structures, 131 barriers of F, Cl, N₂ and the oxide ion differed by 8% in r²SCAN, 4% in HSE06, 5% in DD-PBE0 and 14% in HISS (root mean squares, over their mean of 1.3 eV). These defects' prefactors weren't tested, and nor was the harmonic approximation. We know of no measured barrier or rate that is surely this defect's, so these values are unchecked."], "members": [{"member": "cell 1, site 118 (In2GaZn)", "note": "Its own metals are In2Ga.", "r²SCAN": 1.74, "HSE06": 1.74, "DD-PBE0": 1.74, "HISS": 1.73, "HSE06, relaxed": 1.75}, {"member": "cell 2, site 133 (InGaZn2)", "note": "Its own metals are GaZn2. It starts from a lower form than the first search's, into which it settled.", "r²SCAN": 1.05, "HSE06": 0.96, "DD-PBE0": 0.95, "HISS": 0.9, "HSE06, relaxed": 0.97}, {"member": "cell 3, site 167 (In2Zn2)", "note": "Its own metals are Zn2. It starts from a lower form than the first search's, into which it settled.", "r²SCAN": 2.13, "HSE06": 2.03, "DD-PBE0": 2.01, "HISS": 2.05, "HSE06, relaxed": 2.05}, {"member": "cell 4, site 79 (InGaZn2)", "note": "Its own metals are InZn2. It starts from a lower form than the first search's, into which it settled.", "r²SCAN": 2.15, "HSE06": 2.08, "DD-PBE0": 2.1, "HISS": 2.09, "HSE06, relaxed": 2.07}, {"member": "cell 5, site 122 (InGa2)", "note": "It starts from a lower form than the first search's, into which it settled.", "r²SCAN": 0.44, "HSE06": 0.5, "DD-PBE0": 0.53, "HISS": 0.68}, {"member": "cell 6, site 118 (In2Ga)", "note": "Its own metals are In2. It starts from a lower form than the first search's, into which it settled.", "r²SCAN": 1.05, "HSE06": 1.0, "DD-PBE0": 0.98, "HISS": 0.93, "HSE06, relaxed": 1.0}, {"member": "cell 8, site 125 (InZn3)", "note": "Its own metals are InZn2.", "r²SCAN": 2.82, "HSE06": 3.0, "DD-PBE0": 3.04, "HISS": 3.23, "HSE06, relaxed": 2.97}], "agreement": {"margin": 0.05, "all methods": {"on_each_member's_sign": {"agree": 7, "disagree": 0}, "on_each_pair's_order": {"agree": 19, "disagree": 0, "too_close_to_tell": 2}}, "HSE06 against r²SCAN": {"on_each_member's_sign": {"agree": 7, "disagree": 0}, "on_each_pair's_order": {"agree": 19, "disagree": 0, "too_close_to_tell": 2}, "mean_difference": -0.01, "mean_absolute_difference_as_percent_of_the_mean_size": 4.8, "mean_absolute_difference_in_changes_between_members_as_percent_of_their_mean_size": 11.6}, "DD-PBE0 against r²SCAN": {"on_each_member's_sign": {"agree": 7, "disagree": 0}, "on_each_pair's_order": {"agree": 19, "disagree": 0, "too_close_to_tell": 2}, "mean_difference": -0.00429, "mean_absolute_difference_as_percent_of_the_mean_size": 5.7, "mean_absolute_difference_in_changes_between_members_as_percent_of_their_mean_size": 14.1}, "HISS against r²SCAN": {"on_each_member's_sign": {"agree": 7, "disagree": 0}, "on_each_pair's_order": {"agree": 19, "disagree": 0, "too_close_to_tell": 2}, "mean_difference": 0.0329, "mean_absolute_difference_as_percent_of_the_mean_size": 9.4, "mean_absolute_difference_in_changes_between_members_as_percent_of_their_mean_size": 23.7}, "HSE06, relaxed against r²SCAN": {"on_each_member's_sign": {"agree": 6, "disagree": 0}, "on_each_pair's_order": {"agree": 13, "disagree": 0, "too_close_to_tell": 2}, "mean_difference": -0.0217, "mean_absolute_difference_as_percent_of_the_mean_size": 4.1, "mean_absolute_difference_in_changes_between_members_as_percent_of_their_mean_size": 11.6}}}]}